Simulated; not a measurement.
{"formula": "CsNaPuCl6", "space_group": "P-31c", "property": "magnetic ordering temperature, exchange couplings and magnons", "method": {"name": "r²SCAN+U (U = 1 eV on Pu) fit to collinear orders' energies, with a classical Monte Carlo", "program": "The DFT code and UppASD 6.0.2", "known_error": "Our tests had too few crystals with such spins to give its error."}, "notes": ["These values belong to the calculated collinear order, which may well not be the real one, and another order would have others.", "The couplings are from the energies of collinear orders, with the relaxed crystal held. 9 runs were made, in cells of up to 36 atoms. The k-meshes have 8 to 32 points. The order's distortion, which is averaged out of the structure, is left out of these runs too. It lowers the calculated order, so the model can understate that order's stability and its ordering temperature.", "The Curie–Weiss temperature is much rougher than an ordering temperature, and can have the wrong sign where couplings compete.", "With the same couplings, quantum spins S would have mean-field and Curie–Weiss temperatures (S + 1)/S times as large as these classical ones.", "With a U the couplings and magnons may still be too strong. Classical spins order too low, which can hide that in the temperature.", "The remaining notes are on the crystal's structure and ground state.", "An order of f orbitals can distort a crystal far more here than it really does.", "r²SCAN+U can choose the wrong magnetic order, or give one to a crystal that really has none."], "caution": "Some of these results are doubtful; see the notes after them.", "structure": {"cell": {"a": 7.113, "c": 15.219}, "sites": [["Cs", "2b", 0, 0, 0], ["Na", "2c", "1/3", "2/3", 0.25], ["Pu", "2d", "2/3", "1/3", 0.25], ["Cl", "12i", 0.0199, 0.3783, 0.6521]], "relaxed_in": "r²SCAN+U (U = 1 eV on Pu)", "starting_structure": "a calculated one from the Alexandria database"}, "values": {"curie_temperature_K": null}, "ground_state": {"method": "r²SCAN+U", "program": "dft", "energy_above_hull_meV_per_atom": 18, "magnetic_order": "ferromagnetic", "kind_of_order_is_decided_in_this_method": false}, "notes_on_the_results": {"notes": ["Because of the f moments of Pu, none of the figures below is given as a value.", "They are fitted to E = −Σ J e·e over pairs of unit vectors, so a positive J favours parallel spins. There are 2 couplings, out to 8.6 Å, which take in those of longer bonds. Of the couplings, 1 is too small to tell from none, and taken as none. The fit misses the energies by 0.00 meV per spin, where those energies span 0.14 meV per spin. The spins are Pu 4.0 μB, by the orders' net moments. Spin–orbit coupling is left out, and the functional describes the f moments of Pu badly, so what follows may be far from the truth.", "The chief couplings in meV, each with the first atom's number of such neighbours: Pu–Pu +0.03 (6 at 7.11 Å).", "All of one atom's couplings add up to: Pu +0.20 meV.", "In the model this order is stable against every small turn, so no spiral, canting or other order lies lower.", "In a classical Monte Carlo (UppASD) it orders at 0.38 K, against 0.78 K in mean field. In one direction its order has next to no stiffness, since its layers or chains are hardly coupled or since couplings cancel, and a lone layer or chain of such spins never quite orders. So the Monte Carlo's figure is only an estimate: the temperature at which the order spreads across the finite sample that was simulated, or across one of its layers. Whether and where the real crystal orders would depend on its anisotropy and on quantum fluctuations, which are left out. The Curie–Weiss temperature is +0.78 K for these classical spins.", "Magnons, by UppASD's linear spin-wave theory without anisotropy: their band is 0.15 meV wide, and some spins twist almost freely, at least in one direction, so no stiffness is given for the long waves.", "The remaining notes are on the crystal's structure and ground state.", "The ground state's moments on plutonium are the spins alone, without the orbital moments that spin–orbit coupling brings. The real moments on plutonium, and their order, may be quite different, or they may vanish.", "The magnetic order is undecided, since the lowest states are too close to rank with confidence. The spins lie 7.1 Å or more apart and hardly couple, so they would be paramagnetic at all but the lowest temperatures.", "An order of the f orbitals strains the crystal by up to 1.6% and shifts atoms by up to 0.06 Å, which is averaged out in the structure that is given."]}, "run_times": {"this_property": ["r²SCAN+U single point, 2 runs (18 atoms, 32 k-points, spin-polarised): 3.2 to 4.2 min each on 4 vCPUs (Intel Xeon).", "r²SCAN+U single point, 7 runs (36 atoms, spin-polarised): from 61 s (12 k-points) to 2.6 min (16 k-points) on 16 vCPUs, summing to 12 min.", "UppASD, classical Heisenberg Monte Carlo temperature scan with the model's ground state and spin waves (2 spins and 6 couplings per cell, supercells of some thousands of spins): 33 s on 16 vCPUs (AMD EPYC).", "Together these used 3.9 vCPU-hours."]}}